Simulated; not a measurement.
{"formula": "Mg2WMoO6", "space_group": "P1", "property": "refractive index and optical absorption", "method": {"name": "r²SCAN+U by independent particles, moved to HSE06's gap, without excitons, local fields, phonons or spin–orbit coupling", "program": "dft", "known_error": "We have no test on magnets, and in our tests on 54 other crystals with direct gaps over 1.2 eV, it missed the refractive index measured below the gap by 3% on average."}, "notes": ["In a magnet one shift for all transitions is crude, and those within an ion's own shell, which colour many such crystals, are missing. If p, d or f levels of W form a band edge, spin–orbit coupling mixes them, which can brighten a weak or forbidden transition, though not one that parity forbids, and can shrink the spread between polarisations.", "Spin–orbit coupling, which is left out, may change the gap and this spectrum.", "The onsets share the error of HSE06's gap. In our one test on a magnet of a 4d or 5d metal HSE06's gap was about 2 eV wider than the measured one, and in 44 magnetic insulators of 3d metals it missed by 0.7 eV on average.", "The remaining notes are on the crystal's structure and ground state.", "The gap in r²SCAN+U may be too narrow, but a U on Mo or W can also open a gap in a crystal that is really a metal.", "The magnetic orders were compared without spin–orbit coupling, which is strong on W, and can change which is lowest.", "r²SCAN+U can choose the wrong magnetic order, or give one to a crystal that really has none.", "With a U, an order of the d orbitals can distort a crystal far more than it really does."], "caution": "Some of these results are doubtful; see the notes after them.", "values": {"refractive_index_at_long_wavelengths": 2.27, "electronic_permittivity": 5.16, "refractive_index_at_589_nm": 2.5, "refractive_index_at_589_nm_by_polarisation": {"at 55° from b": 2.33, "at 16° from c": 2.56, "at 51° from a": 2.6}, "birefringence_at_long_wavelengths": 0.043, "birefringence_at_589_nm": 0.267, "abbe_number": null, "onset_of_direct_absorption_at_1_per_μm_eV": 1.59, "onset_above_band_gap_eV": 0.08, "onset_of_direct_absorption_at_10_per_μm_eV": 2.46, "direct_absorption_at_589_nm_per_μm": 2.7, "efficiency_of_an_ideal_solar_cell_0.5_μm_thick_by_direct_absorption_percent": 26.6}, "structure": {"cell": {"a": 5.17, "b": 5.216, "c": 5.543, "alpha": 62.27, "beta": 63.04, "gamma": 60.61}, "sites": [["Mg", "1a", 0, 0, 0], ["Mg", "1a", 0.4969, 0.5103, 0.5023], ["W", "1a", 0.2894, 0.3057, 0.1165], ["Mo", "1a", 0.7893, 0.8025, 0.6197], ["O", "1a", 0.0829, 0.3977, 0.8455], ["O", "1a", 0.1894, 0.9181, 0.3247], ["O", "1a", 0.3827, 0.69, 0.8361], ["O", "1a", 0.5445, 0.2054, 0.3306], ["O", "1a", 0.6737, 0.104, 0.8343], ["O", "1a", 0.9032, 0.5827, 0.3191]], "relaxed_in": "r²SCAN+U (U = 3 eV on W and 2.7 eV on Mo)", "starting_structure": "a calculated one from the Materials Project"}, "ground_state": {"method": "r²SCAN+U", "program": "dft", "energy_above_hull_meV_per_atom": 59, "magnetic_order": "antiferromagnetic"}, "notes_on_the_results": {"notes": ["Every transition is moved down by 0.17 eV, which makes the least direct gap 1.55 eV, as in HSE06. The band gap in HSE06 is 1.52 eV, and without phonons nothing is absorbed between the two.", "The transition across r²SCAN+U's least direct gap is weak: its Kane energy 2|p|²/m is 0.04 eV, as a mean over polarisations. No transition at that point up to 3.0 eV higher has a mean Kane energy of 1 eV.", "Some polarisation reaches 1 per μm at 1.57 eV, and at 2.02 eV all of them do, a spread of 0.45 eV. The first polarisation lies at 45° from b and the last at 25° from c, 67° apart.", "Up to 9 eV, the mean ε₂, smoothed by 0.1 eV, has 5 peaks, of which the lowest in energy and the most prominent are 2.9 at 2.6 eV, 1.7 at 3.9 eV, 4.1 at 5.2 eV and 4.6 at 7.2 eV.", "Light of 589 nm lies above the direct gap, so the index there is the real part of a complex one, which we haven't tested and which can change fast with the wavelength. The mean index rises by 0.1204 from 656 to 486 nm, for an Abbe number of 12.5, which doesn't count, since the crystal absorbs at or near those wavelengths.", "Sunlight (AM1.5G) offers 28.4 mA/cm² above the band gap of 1.52 eV, of which a film 500 nm thick on a mirror, with no reflection at its front, absorbs 23.7. With only the radiative loss of a perfect absorber with that gap, a film's efficiency would be 26.6%.", "HSE06 can hold up moments and open a false gap in a compound of a 4d or 5d metal that is really a metal, as many ruthenates and molybdates are.", "The remaining notes are on the crystal's structure and ground state.", "The crystal's relaxation began in space group R3 with 10 atoms in the primitive cell, and didn't keep that symmetry.", "An estimate puts this formula's other structure higher. It rests on a stored DFT result in the DFT code's r²SCAN+U+rVV10, shifted by a fit to the scale of the DFT code's r²SCAN+U. Only the shift depends on a structure that a learned potential relaxed.", "The lowest calculated mixture of competing phases rests on the fitted energy of W, with which that metal's compounds are usually off by 0.1 eV for each of its atoms, and seldom by over 0.3. Alloys and other metal-rich compounds of W are left out in r²SCAN+U, and one of them might lower the mixture."]}, "run_times": {"this_property": ["HSE06 single point, 2 runs (20 atoms, 32 k-points, spin-polarised): 58 to 61 s each on 16 vCPUs (AMD EPYC).", "PBEsol+U single point, 2 runs (20 atoms, 18 k-points, spin-polarised): 12 to 15 s each on 4 vCPUs (AMD EPYC).", "PBEsol+U search for the lowest filling of the orbitals (20 atoms, 18 k-points, spin-polarised, light settings): 70 s on 4 vCPUs (AMD EPYC).", "r²SCAN+U single point with independent-particle optics (20 atoms, 196 k-points, 156 bands, k·p interpolation between the k-points, spin-polarised): 2.5 min on 16 vCPUs (AMD EPYC).", "r²SCAN+U single point with independent-particle optics (20 atoms, 196 k-points, 1 k-point for the optics, 48 empty bands, spin-polarised): 2.3 min on 16 vCPUs (AMD EPYC).", "Together these used 1.9 vCPU-hours."]}}